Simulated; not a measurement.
{"formula": "Cs3NiF7", "space_group": "P4/mbm", "property": "band gap under pressure", "method": {"name": "r²SCAN+U (U = 2.4 eV on Ni), from cells of slightly less and more volume with the shape and atoms relaxed, at 0 K", "program": "dft", "known_error": "In our tests of r²SCAN on nine mostly stiff crystals without moments, the gap's dE/d ln V was on average 1.0 eV from the measured one and its dE/dP 7 meV per GPa, though a soft crystal's error per GPa can be many times that."}, "notes": ["The remaining notes are on the crystal's structure and ground state.", "In a compound of low-spin Fe, Co or Ni without moments, the gap in r²SCAN+U can be too wide as well as too narrow."], "caution": "Some of these results are doubtful; see the notes after them.", "structure": {"cell": {"a": 8.281, "c": 6.197}, "sites": [["Cs", "2a", 0, 0, 0], ["Cs", "4h", 0.1915, 0.6915, 0.5], ["Ni", "2d", 0, 0.5, 0], ["F", "2b", 0, 0, 0.5], ["F", "4g", 0.1519, 0.6519, 0], ["F", "8k", 0.3927, 0.8927, 0.2039]], "relaxed_in": "r²SCAN+U (U = 2.4 eV on Ni)", "starting_structure": "a measured one from the Crystallography Open Database"}, "values": {"gap_slope_with_pressure_meV_per_GPa": -35.2, "gap_slope_with_log_volume_eV": 0.94, "least_direct_gap_slope_with_log_volume_eV": 0.95, "hydrostatic_bulk_modulus_GPa": 26.6}, "ground_state": {"method": "r²SCAN+U", "program": "dft", "energy_above_hull_meV_per_atom": 0, "band_gap_eV": 1.29, "magnetic_order": "none"}, "notes_on_the_results": {"notes": ["With 2% less and more volume (steps of 0.02 in ln V), and the shape and atoms relaxed, the pressure changes by +0.57 and −0.50 GPa, which is a bulk modulus of 26.6 GPa. Each 1% of volume changes a by 0.41% and c by 0.19%.", "The r²SCAN+U gap changes by −18 meV when squeezed and by +20 meV when stretched, so dE/d ln V is 0.94 eV and dE/dP is −35.2 meV per GPa.", "The least direct gap changes by −18 meV when squeezed and by +20 meV when stretched, so its dE/d ln V is 0.95 eV and its dE/dP is −35.5 meV per GPa.", "A slope of under 1 eV in the volume is within the method's error, so even its sign is unsure."]}, "run_times": {"this_property": ["r²SCAN+U relaxation in a fixed cell, 5 runs (22 atoms, 96 k-points): from 14 s (4 steps) to 32 s (1 step) on 16 vCPUs, summing to 1.7 min.", "r²SCAN+U single point with band energies, 3 runs (22 atoms, 96 k-points): from 9 s (bands at 22 k-points) to 16 s (bands at 31 k-points) on 16 vCPUs (Intel Xeon), summing to 40 s.", "Together these used 38 vCPU-minutes."]}}